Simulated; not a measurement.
{"formula": "BiIn2Se4", "space_group": "P4/nnc", "property": "lattice thermal conductivity", "of": {"temperature_K": 300}, "method": {"name": "the phonons' Boltzmann equation with three-phonon, four-phonon and isotope scattering, and wave-like tunnelling between branches, on forces from r²SCAN+rVV10", "program": "The DFT code, phono3py 4.13 and FourPhonon 1.3, with our own scripts for the force constants", "known_error": "In our test of r²SCAN near 300 K on 44 crystals that are bonded in three dimensions, it lay typically 13% above single crystals' measured values and 50% above polycrystals', and one in ten was off by a factor of 2."}, "notes": ["The crystal is taken as perfectly ordered, and any mixing of its elements on one kind of site, as in a solid solution, would usually lower the conductivity, and greatly if their masses differ widely.", "The conductivity is a mean over directions, for the perfect lattice as it is at 0 K, whether or not that survives to this temperature.", "The force constants were fitted to the forces in 50 randomly displaced supercells, with Born charges found by perturbation theory with r²SCAN.", "The strongest bonds set the cubic forces' share, which says little of a loosely held atom.", "The carriers' medians are weighted by the heat that each mode carries, and that of the free path needn't be the product of the other two. These medians follow whichever modes still carry the heat, so more scattering can raise them.", "Branches are counted from the lowest at each wavevector.", "The phonons' mesh has 245 wavevectors, and a listed mode's share of the heat is that of all its equivalent wavevectors together. The modes nearest Γ also stand for the longer waves that the mesh misses, so their shares, and those of the lowest frequencies, depend on the mesh.", "Tunnelling between branches is in the conductivity, and is left out of the shares of the heat and of the medians.", "An element's sites are numbered in the order in which the structure lists them.", "Wavevectors q are in the reciprocal axes of the conventional cell.", "The vibrations are calculated without spin–orbit coupling, which can shift them with such heavy atoms.", "The remaining notes are on the crystal's structure and ground state.", "Without spin–orbit coupling, the gap in r²SCAN+rVV10 of a compound of Pb, Bi or Po can be far wider than the real one, as it is in PbTe and Bi₂Te₃.", "With spin–orbit coupling a gap in r²SCAN+rVV10 is usually too narrow, so it needn't be nearer the real one than the gap without."], "caution": "The crystal's structure or ground state is in some doubt; see the notes after the results.", "structure": {"origin_choice": 2, "cell": {"a": 7.837, "c": 13.611}, "sites": [["Bi", "4e", 0.25, 0.25, 0.1322], ["In", "4c", 0.25, 0.75, 0.75], ["In", "4d", 0.25, 0.75, 0], ["Se", "16k", 0.064, 0.5789, 0.1257]], "relaxed_in": "r²SCAN+rVV10", "starting_structure": "a guess, made by putting other elements into another crystal's structure, and relaxing or resizing it with learned potentials"}, "values": {"conductivity_W_per_m_K": 1.8, "conductivity_by_axis_W_per_m_K": {"a": 1.5, "b": 1.5, "c": 2.5}, "isotopically_pure_conductivity_W_per_m_K": 1.8, "conductivity_in_100_nm_grains_W_per_m_K": 1.2, "conductivity_by_axis_within_one_100_nm_grain_W_per_m_K": {"a": 0.96, "b": 0.96, "c": 1.7}, "frequency_below_which_heat_is_carried_in_100_nm_grains_cm-1": {"50%": 32, "90%": 112}, "percent_of_heat_by_the_lowest_three_branches_in_100_nm_grains": 43, "lattice_thermal_diffusivity_mm2_per_s": 1.4, "isochoric_heat_capacity_MJ_per_m3_K": 1.34, "heat_carriers": {"median_free_path_nm": 37, "median_speed_km_per_s": 1.3, "median_lifetime_ps": 32, "percent_of_heat_capacity_that_carries_half_the_heat": 0.95}, "frequency_below_which_heat_is_carried_cm-1": {"50%": 23, "90%": 78}, "percent_of_heat_by_frequency_cm-1": {"0 to 20": 39, "20 to 40": 31, "40 to 60": 9, "60 to 80": 11, "80 to 100": 3, "100 to 120": 2, "120 to 140": 2, "over 140": 4}, "percent_of_heat_by_branch": {"1": 18, "2": 21, "3": 20, "4": 4, "5": 4, "6": 1, "7 to 84": 31}, "modes_that_carry_the_most_heat": [{"branch": 3, "at": "q = (1/7, 0, 0)", "equivalent_wavevectors": 4, "frequency_cm-1": 16, "speed_km_per_s": 2.5, "lifetime_ps": 73, "percent_of_heat": 4.4}, {"branch": 2, "at": "q = (1/7, 0, 1/5)", "equivalent_wavevectors": 8, "frequency_cm-1": 15, "speed_km_per_s": 1.8, "lifetime_ps": 89, "percent_of_heat": 4.3}, {"branch": 3, "at": "q = (0, 0, 1/5)", "equivalent_wavevectors": 2, "frequency_cm-1": 17, "speed_km_per_s": 3.2, "lifetime_ps": 100, "percent_of_heat": 4.0}, {"branch": 3, "at": "q = (1/7, 0, 1/5)", "equivalent_wavevectors": 8, "frequency_cm-1": 20, "speed_km_per_s": 2.3, "lifetime_ps": 46, "percent_of_heat": 3.8}, {"branch": 1, "at": "q = (1/7, 0, 0)", "equivalent_wavevectors": 4, "frequency_cm-1": 8, "speed_km_per_s": 1.4, "lifetime_ps": 170, "percent_of_heat": 3.0}, {"branch": 2, "at": "q = (1/7, 1/7, 1/5)", "equivalent_wavevectors": 8, "frequency_cm-1": 17, "speed_km_per_s": 1.7, "lifetime_ps": 76, "percent_of_heat": 3.0}, {"branch": 3, "at": "q = (1/7, 1/7, 1/5)", "equivalent_wavevectors": 8, "frequency_cm-1": 23, "speed_km_per_s": 2.0, "lifetime_ps": 42, "percent_of_heat": 2.4}, {"branch": 2, "at": "q = (2/7, 1/7, 1/5)", "equivalent_wavevectors": 16, "frequency_cm-1": 22, "speed_km_per_s": 1.4, "lifetime_ps": 42, "percent_of_heat": 2.0}], "heat_capacity_weighted_anharmonic_linewidth_percent_of_frequency": 1.9, "cubic_forces_at_classical_thermal_displacements_percent_of_harmonic": 19, "four_phonon_percent_of_heat_carrying_phonons_scattering": 11, "tunnelling_percent_of_conductivity": 7}, "ground_state": {"method": "r²SCAN+rVV10", "program": "dft", "energy_above_hull_meV_per_atom": 0, "magnetic_order": "none"}, "notes_on_the_results": {"notes": ["The conductivity would be 13% higher without four-phonon scattering, and unchanged in the relaxation-time approximation.", "Our own correction for the longest sound waves, which phono3py's mesh samples poorly, gives 12% of the conductivity.", "The grains' walls are taken to scatter every phonon. The conductivity in grains includes 0.14 W/(m K) of tunnelling, which was calculated again with the walls' scattering added to the modes' widths. The values by axis within one grain include tunnelling.", "Tunnelling isn't calculated again for the mean values without four-phonon scattering and with one isotope of each element, but is held at 0.14 W/(m K).", "By the fitted force constants, the lowest optical mode at Γ is 24 cm⁻¹, moving the atoms mostly perpendicular to c, with 38% of its kinetic energy on Bi, 36% on Se and 26% on In (23% on In1); and the lowest mode of the waves that double the cell, at Z, is 16 cm⁻¹, moving the atoms mostly perpendicular to c, with 40% of its kinetic energy on Se, 30% on Bi and 30% on In (17% on In1 and 13% on In2). Under 40 cm⁻¹ the fit can be off by tens of cm⁻¹, and can hide a weak instability. A mode can be low because its atoms are heavy, so these shares needn't show which atom is held most loosely.", "A separate calculation of its harmonic spectrum, by frozen waves, found no imaginary mode at its own wavevectors.", "The remaining notes are on the crystal's structure and ground state.", "The ground state's band edges weren't searched for again with spin–orbit coupling, so its gap with that may be too wide."]}, "run_times": {"this_property": ["Drawing of randomly displaced supercells: 2 s on 4 vCPUs (AMD EPYC).", "r²SCAN+rVV10 single point, 54 runs: from 14 s (84 atoms, 2 k-points) to 2.5 min (140 atoms, 2×2×2 k-mesh) on 16 vCPUs (AMD EPYC), summing to 40 min.", "r²SCAN DFPT permittivity and Born charges with their ground state (28 atoms, 16 k-points, further k-points of its own for the field's response): 43 s on 16 vCPUs (AMD EPYC).", "phono3py and FourPhonon, phonon Boltzmann transport with three-phonon scattering and randomly sampled four-phonon processes, after a fit of force constants to given forces (28 atoms, 245 three-phonon q-points): 5.8 min on 16 vCPUs (AMD EPYC).", "Together these used 12 vCPU-hours."]}}